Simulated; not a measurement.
{"formula": "CsCeAuSe3", "space_group": "Cmcm", "property": "Bader charges", "method": {"name": "r²SCAN+rVV10, with Bader's analysis of the density", "program": "our DFT code", "known_error": "In our tests on over 100 crystals, our DFT code's and VASP's mean charges of an element differed by 0.01 e in the median, and by about 0.3 e at most, in perchlorates, where our DFT code's match a calculation with all the electrons."}, "notes": ["Sites are numbered by element in the order of the structure's list, and are given only where an element's atoms differ by 0.05 e or more.", "A Bader charge is not an oxidation state: in a salt it's usually smaller, and in an alloy it also counts how the atoms share the space.", "Our own script averages the atoms' charges, and gives any maximum of the density on a bond between two like atoms of a non-metal or metalloid to those atoms.", "The values leave out spin–orbit coupling.", "The remaining notes are on the crystal's structure and ground state.", "r²SCAN leaves the 4f electron of trivalent Ce at the Fermi level, which can make an insulator a metal. A partly filled 4f shell has several states in r²SCAN, and a calculation can end in one that is up to 0.1 eV per atom above the lowest.", "With spin–orbit coupling a gap in r²SCAN+rVV10 is usually too narrow, so it needn't be nearer the real one than the gap without."], "caution": "The crystal's structure or ground state is in some doubt; see the notes after the results.", "values": {"mean_charges_e": {"Cs": 0.8, "Ce": 1.83, "Au": -0.15, "Se": -0.83}, "charges_of_unlike_sites_e": {"Se1": -0.76, "Se2": -0.86}, "mean_basin_volumes_Å3": {"Cs": 36.5, "Ce": 19.2, "Au": 24.2, "Se": 33.1}}, "structure": {"cell": {"a": 4.229, "b": 15.69, "c": 10.799}, "sites": [["Cs", "4c", 0, 0.2539, 0.25], ["Ce", "4a", 0, 0, 0], ["Au", "4c", 0, 0.5424, 0.25], ["Se", "4c", 0, 0.9384, 0.25], ["Se", "8f", 0, 0.378, 0.5431]], "relaxed_in": "r²SCAN+rVV10", "starting_structure": "a calculated one, made by putting other elements into a structure from the Materials Project or the Crystallography Open Database and relaxing it with the learned potential PET-OMat"}, "ground_state": {"method": "r²SCAN+rVV10", "program": "our DFT code", "energy_above_hull_meV_per_atom": 0, "magnetic_order": "none"}, "notes_on_the_results": {"notes": ["The remaining notes are on the crystal's structure and ground state.", "At its size, the gap in r²SCAN+rVV10 is typically 20 to 40% too narrow, by our tests, and can be under half the real one.", "Its Ce comes out tetravalent, with no moment, which is doubtful in a compound without N, O, F or Cl: in our tests Ce was trivalent in all 30 such compounds that had a gap and a measured structure, though most of their formulas ask for that. So the real crystal, if it exists, may have moments on Ce, and then a narrower gap or none, whatever the method's usual error."]}, "run_times": {"this_property": ["Our DFT code, r²SCAN+rVV10 single point with Bader charges (12 atoms, 120 k-points): 2.1 min on 4 vCPUs (Intel Xeon)."]}}